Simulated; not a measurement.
{"formula": "Y3Pt4Si4", "space_group": "Immm", "property": "relaxed structure and formation energy", "method": {"name": "r²SCAN", "program": "dft", "known_error": "On alloys and other crystals with few anions or none in our tests, it missed measured formation enthalpies by 0.05 eV per atom and volumes by 1.5% on average. Its competing phases and elements may have used any of our builds. Put on one zero, their energies agreed within 0.13 meV per atom in nine of ten, but about one magnetic run in fifty ended in another state."}, "notes": ["A learned potential took the relaxation's first steps, and DFT finished it. No distortion of lower symmetry was looked for, except any that an order of spins or orbitals brings, so the crystal may be unstable against one.", "The values with spin–orbit coupling rest on a further run, with no atom moved. All the others leave it out.", "The hull is built from a list of measured and predicted phases of these elements, in the same method. Most of those were relaxed by a learned potential and then loosely by DFT, which in a few left the potential's cell as it was.", "In our tests the cohesive energies of 22 transition metals missed by 0.4 eV per atom on average, and a compound carries its elements' errors in proportion.", "The states at the Fermi level are averaged over about 0.1 eV.", "A label such as Y1 counts that element's sites, in the structure's order.", "The formation energy is relative to hcp Y (ferromagnetic in r²SCAN, unlike the real metal; the moments lower that metal by about 40 meV per Y atom), fcc Pt and diamond Si.", "Our list of phases has no other structure of this formula, so none was compared."], "values": {"formation_energy_eV_per_atom": -1.222, "energy_above_hull_meV_per_atom": 14, "cohesive_energy_eV_per_atom": 6.11, "band_gap_eV": 0.0, "states_at_fermi_level_per_eV_per_atom": 0.57, "unenhanced_sommerfeld_coefficient_mJ_per_K2_per_mol_of_atoms": 1.35, "density_g_per_cm3": 9.43, "volume_Å3_per_atom": 18.56, "magnetic_order": "none", "formation_energy_with_spin_orbit_eV_per_atom": -1.212, "band_gap_with_spin_orbit_eV": 0.0, "states_at_fermi_level_with_spin_orbit_per_eV_per_atom": 0.56, "dimensions_of_bonding": 3, "is_polar": false, "nearest_neighbours_Å": {"Pt–Si": 2.35, "Si–Si": 2.36, "Y–Pt": 3.1, "Y–Si": 3.11}, "neighbours": {"Y1": "4 Pt at 3.10 Å and 8 Si at 3.12 Å", "Y2": "6 Si (2 at 3.11 and 4 at 3.12 Å) and 8 Pt (4 at 3.13, 2 at 3.22 and 2 at 3.33 Å)", "Pt1": "4 Si (2 at 2.41 and 2 at 2.55 Å), 4 Pt at 2.90 Å and 4 Y (2 at 3.22 and 2 at 3.33 Å)", "Pt2": "3 Si (1 at 2.35 and 2 at 2.37 Å) and 6 Y (2 at 3.10 and 4 at 3.13 Å)", "Si1": "1 Si at 2.36 Å, 2 Pt at 2.37 Å and 6 Y (2 at 3.11 and 4 at 3.12 Å)", "Si2": "5 Pt (1 at 2.35, 2 at 2.41 and 2 at 2.55 Å) and 4 Y at 3.12 Å"}, "lowest_mixture_of_other_formulas": [{"formula": "YPtSi", "space_group": "Pmmn", "share_of_atoms": 0.545, "formation_energy_eV_per_atom": -1.292, "structure_is_by_analogy": true}, {"formula": "YPt2Si2", "space_group": "P4/nmm", "share_of_atoms": 0.455, "formation_energy_eV_per_atom": -1.167, "structure_is_from": "the Materials Project"}], "energy_above_that_mixture_meV_per_atom": 14}, "structure": {"cell": {"a": 4.043, "b": 4.138, "c": 24.4}, "sites": [["Y", "2a", 0, 0, 0], ["Y", "4j", 0.5, 0, 0.3549], ["Pt", "4i", 0, 0, 0.2463], ["Pt", "4j", 0.5, 0, 0.0961], ["Si", "4i", 0, 0, 0.4516], ["Si", "4j", 0.5, 0, 0.1926]], "relaxed_in": "r²SCAN", "before_relaxation": {"source": "a calculated one from the Alexandria database", "space_group": "Immm", "cell": {"a": 4.014, "b": 4.159, "c": 24.682}, "sites": [["Y", "2a", 0, 0, 0], ["Y", "4j", 0.5, 0, 0.3548], ["Pt", "4i", 0, 0, 0.2468], ["Pt", "4j", 0.5, 0, 0.0958], ["Si", "4i", 0, 0, 0.4522], ["Si", "4j", 0.5, 0, 0.1918]]}}, "notes_on_the_results": {"notes": ["The relaxed crystal is itself among the listed phases, one from Alexandria.", "No lower state came from starting with parallel or opposed spins."]}, "run_times": {"relaxation_and_ground_state": ["The learned potential PET-MAD, first guess at the structure, which DFT may not use (11 atoms): 9 s on 4 vCPUs (Intel Xeon).", "r²SCAN single point, 7 runs (11 atoms): from 10 s (144 k-points, light settings) to 24 s (144 k-points, spin-polarised, light settings) on 4 vCPUs (AMD EPYC), summing to 1.9 min.", "r²SCAN single point, 5 runs: from 10 s (11 atoms, 560 k-points) to 22 s (22 atoms, 100 k-points, spin-polarised, light settings) on 16 vCPUs (AMD EPYC), summing to 83 s.", "r²SCAN relaxation, 2 runs (11 atoms): 14 s (200 k-points, 6 steps) and 14 s (560 k-points, 5 steps) on 16 vCPUs (AMD EPYC).", "r²SCAN single point with band energies (11 atoms, 240 k-points, bands at 186 k-points): 12 s on 16 vCPUs (AMD EPYC).", "r²SCAN single point with density of states (11 atoms, 147 k-points, 1,176-point k-mesh for the density of states): 11 s on 16 vCPUs (AMD EPYC).", "r²SCAN+SOC single point with density of states (11 atoms, 147 k-points, 1,176-point k-mesh for the density of states): 32 s on 16 vCPUs (AMD EPYC).", "Together these used 53 vCPU-minutes."]}}